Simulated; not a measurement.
{"formula": "CuFe2Rh3S8", "space_group": "R3m", "property": "band gap and magnetic moments under pressure", "method": {"name": "r²SCAN, from cells of slightly less and more volume with the shape and atoms relaxed, at 0 K", "program": "dft", "known_error": "In our tests of r²SCAN on nine mostly stiff crystals without moments, the gap's dE/d ln V was on average 1.0 eV from the measured one and its dE/dP 7 meV per GPa, though a soft crystal's error per GPa can be many times that, and those tests say nothing of a magnet's slopes."}, "notes": ["The remaining notes are on the crystal's structure and ground state.", "r²SCAN's large moments can open a gap in a chalcogenide or pnictide of Fe, Co or Ni that is really a metal, as FeSe is, though a real gap may also be over twice as wide.", "r²SCAN can choose the wrong magnetic order, or give one to a crystal that really has none."], "caution": "Some of these results are doubtful; see the notes after them.", "values": {"gap_slope_with_pressure_meV_per_GPa": -4.8, "gap_slope_with_log_volume_eV": 0.51, "least_direct_gap_slope_with_log_volume_eV": 1.13, "log_moment_slope_with_log_volume": 0.55, "hydrostatic_bulk_modulus_GPa": 105}, "structure": {"cell": {"a": 7.048, "c": 16.638}, "sites": [["Cu", "3a", 0, 0, 0], ["Fe", "3a", 0, 0, 0.2424], ["Fe", "3a", 0, 0, 0.6398], ["Rh", "9b", 0.168, 0.832, 0.4563], ["S", "3a", 0, 0, 0.3821], ["S", "3a", 0, 0, 0.8636], ["S", "9b", 0.1601, 0.8399, 0.7129], ["S", "9b", 0.1785, 0.8215, 0.205]], "relaxed_in": "r²SCAN", "starting_structure": "a calculated one from the Alexandria database"}, "ground_state": {"method": "r²SCAN", "program": "dft", "energy_above_hull_meV_per_atom": 11, "band_gap_eV": 0.33, "magnetic_order": "ferrimagnetic"}, "notes_on_the_results": {"notes": ["With 1% less and more volume (steps of 0.01 in ln V), and the shape and atoms relaxed, in the same magnetic order, the pressure changes by +1.07 and −1.02 GPa, which is a bulk modulus of 105 GPa. Each 1% of volume changes a by 0.28% and c by 0.44%.", "The r²SCAN gap changes by −7 meV when squeezed and by +3 meV when stretched, so dE/d ln V is 0.51 eV and dE/dP is −4.8 meV per GPa. The two sides differ, so that slope is rough.", "The least direct gap changes by −12 meV when squeezed and by +11 meV when stretched, so its dE/d ln V is 1.13 eV and its dE/dP is −10.8 meV per GPa.", "The integral of the spin density's size, which is 0.58 μB per atom, changes by −0.56% when squeezed and by +0.53% when stretched, so d ln m/d ln V is 0.55.", "A slope of under 1 eV in the volume is within the method's error, so even its sign is unsure.", "The remaining notes are on the crystal's structure and ground state.", "The crystal's relaxation moved far from the starting structure."]}, "run_times": {"this_property": ["r²SCAN relaxation in a fixed cell, 5 runs (14 atoms, 196 k-points, spin-polarised): from 15 s (1 step) to 35 s (5 steps) on 16 vCPUs (AMD EPYC), summing to 2.1 min.", "r²SCAN single point with band energies, 3 runs (14 atoms, 196 k-points, bands at 30 k-points, spin-polarised): 15 to 21 s each on 16 vCPUs (AMD EPYC), summing to 54 s.", "Together these used 49 vCPU-minutes."]}}